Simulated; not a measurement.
{"formula": "SrSbO2Br", "space_group": "Cmcm", "property": "band gap", "method": {"name": "HSE06, without phonons or spin–orbit coupling, but for the values that name the coupling", "program": "dft", "known_error": "In our tests on 31 oxides and halides of Zn, Cd, Ga, In, Ge, Sn or Sb, HSE06's gap was nearly always narrower than the measured one, by 0.55 eV on average."}, "notes": ["HSE06's band edges were sought on its k-mesh, at points where the ground state's bands lie at or near their edges, and where its own levels pointed to a narrower gap. So a place that symmetry doesn't fix is usually taken from those bands, and is only rough.", "The change that spin–orbit coupling makes to the gap is from HSE06 made self-consistent with it.", "Coordinates of k are in the reciprocal axes of the conventional cell."], "structure": {"cell": {"a": 5.738, "b": 12.712, "c": 5.512}, "sites": [["Sr", "4c", 0, 0.113, 0.25], ["Sb", "4c", 0, 0.4279, 0.25], ["O", "8e", 0.2769, 0, 0], ["Br", "4c", 0, 0.7559, 0.25]], "relaxed_in": "r²SCAN", "starting_structure": "a calculated one, made by putting other elements into a structure from the Materials Project or the Crystallography Open Database and relaxing it with the learned potential PET-OMat"}, "values": {"band_gap_eV": 3.95, "gap_type": "indirect", "valence_top_at": "near k = (0.51, 0, 0)", "conduction_bottom_at": "near k = (0.3, 0, 0)", "least_direct_gap_eV": 4.09, "least_direct_gap_at": "near k = (0.4, 0.05, 0)", "band_gap_with_spin_orbit_eV": 3.92, "least_direct_gap_with_spin_orbit_eV": 4.07}, "ground_state": {"method": "r²SCAN", "program": "dft", "energy_above_hull_meV_per_atom": 0, "band_gap_eV": 3.38, "band_gap_with_spin_orbit_eV": 3.35, "magnetic_order": "none"}, "notes_on_the_results": {"notes": ["At their nearest, the two edges' k-points lie 0.23 Å⁻¹ apart."]}, "run_times": {"this_property": ["HSE06 single point with band energies, 2 runs (10 atoms): 7 s (36 k-points, bands at 4 k-points) and 8 s (3×3×3 k-mesh, bands at 3 k-points) on 16 vCPUs.", "HSE06+SOC single point with band energies (10 atoms, 3×3×3 k-mesh, bands at 3 k-points): 41 s on 16 vCPUs (AMD EPYC).", "Together these used 15 vCPU-minutes."]}}